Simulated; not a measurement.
{"material": "amorphous Ta₀.₉Nb₀.₁O₂.₅ on GaN", "family": "amorphous insulators on GaN and silicon carbide", "design": {"channel": "GaN", "host": "Ta", "guest": "Nb", "share": 0.1, "nitrogen": 0}, "what": "one periodic stack of amorphous Ta₀.₉Nb₀.₁O₂.₅ and GaN(0001), with two interfaces", "formula": "Ga120Nb3Ta27H18N120O84", "method": "Quenched from the melt with the learned potential PET-MAD, and partly relaxed in r²SCAN with the channel's inner planes held. The barriers use this stack's line-up, HSE06 edges for the channel, and dielectric-dependent PBE0 edges for the vibrating glass. The channel is two mirrored halves, whose backs are capped with hydrogen and face each other across a gap.", "check_against_measurements": {"summary": "Barriers for holes were compared with 18 photoemission values from three groups, mostly of simple oxides on GaN. A change of insulator within one group's values was 0.63 eV off, against 1.03 eV for predicting no change, but among the metal oxides alone it was hardly better than predicting no change. Barriers for electrons failed the same check (1.6 eV off, no better than no change), and oxynitrides, the interface's own dipole and the other properties are unchecked.", "properties": {"barrier for holes": {"bar": "missed, with an error in a change of 0.63 eV, where 0.5 was allowed and predicting no change gives 1.03", "least_change_taken_as_resolved": "0.65 eV"}}, "failed": {"barrier for electrons": "an error in a change of 1.63 eV, against a bar of 0.50 and 1.60 for predicting no change"}}, "known_limit": "Against 12 measured cases on GaN and SiC, ten of this method's conduction edges were within about 0.8 eV, as often high as low. MgO's was about 3 eV too low, and that of an oxide of Al and Ti 1.5 eV too high. So a change in the barrier for electrons between insulators was no better than predicting none.", "caveats": ["By our own rule, a cell is partly crystallised if its cations' strongest Bragg peak is over half a perfect crystal's. Glassy ones have 0.15 to 0.4 of it, and some lie between.", "The hybrid's gaps of these glasses can miss those of real films by about 2 eV either way. Silica's is 9.9 eV against a measured 8.9 (Afanas'ev and Stesmans, 2000), and MgO's barriers on GaN are 2.3 eV for holes and 0.1 for electrons, against a measured 1.2 and 2.8 (Supardan and colleagues, 2019)."], "against_photoemission": "This very pair wasn't compared. In the check's Ta₂O₅ on GaN, the insulator's conduction edge over the channel's valence edge is 0.78 eV above one group's measured value, and the barrier for holes is 0.44 eV above one group's measured value. This design may miss by another amount.", "quench_ps": 14.1, "partly_crystallised": false, "strongest_bragg_peak_of_the_cations": 0.316, "barriers_ev": {"electrons": 1.141, "holes": 1.155}, "r2scan_gap_at_one_k_point_ev": 2.399, "largest_force_left_ev_angstrom": 0.123, "structure_from_learned_potential": {"lattice_angstrom": [[9.567, 5.524, 0.0], [-9.567, 5.524, 0.0], [0.0, 0.0, 45.984]], "sites_fractional": [["Ga", 0.0005, 0.507, 0.6105], ["Ga", 0.1697, 0.8372, 0.6093], ["Ga", 0.0023, 0.0026, 0.6087], ["Ga", 0.1692, 0.3342, 0.6089], ["Ga", 0.3321, 0.6673, 0.6075], ["Ga", 0.333, 0.1664, 0.6081], ["Ga", 0.5034, 0.5069, 0.6074], ["Ga", 0.6704, 0.8419, 0.61], ["Ga", 0.4992, 0.0038, 0.6092], ["Ga", 0.6682, 0.3404, 0.6153], ["Ga", 0.8325, 0.6708, 0.6086], ["Ga", 0.835, 0.1687, 0.6128], ["N", 0.166, 0.6689, 0.5953], ["N", 0.3344, 0.0021, 0.5941], ["N", 0.1674, 0.1688, 0.5946], ["N", 0.3338, 0.5001, 0.5944], ["N", 0.5016, 0.8364, 0.5964], ["N", 0.5038, 0.3369, 0.5975], ["N", 0.6684, 0.6752, 0.5949], ["N", 0.8361, 0.0058, 0.5961], ["N", 0.6706, 0.175, 0.5987], ["N", 0.8296, 0.5005, 0.5967], ["N", 0.0012, 0.8351, 0.5959], ["N", 0.0007, 0.3371, 0.5982], ["Ga", 0.166, 0.6668, 0.5534], ["Ga", 0.3334, 0.9999, 0.5528], ["Ga", 0.1669, 0.167, 0.553], ["Ga", 0.3331, 0.4995, 0.5528], ["Ga", 0.5007, 0.8339, 0.5537], ["Ga", 0.5017, 0.3336, 0.5543], ["Ga", 0.6672, 0.6684, 0.5531], ["Ga", 0.8336, 0.001, 0.5538], ["Ga", 0.668, 0.1691, 0.5551], ["Ga", 0.8319, 0.499, 0.5543], ["Ga", 0.0004, 0.8335, 0.5535], ["Ga", 0.9997, 0.3336, 0.5546], ["N", 0.0, 0.5, 0.5398], ["N", 0.1667, 0.8333, 0.5398], ["N", 0.0, 0.0, 0.5398], ["N", 0.1667, 0.3333, 0.5398], ["N", 0.3333, 0.6667, 0.5398], ["N", 0.3333, 0.1667, 0.5398], ["N", 0.5, 0.5, 0.5398], ["N", 0.6667, 0.8333, 0.5398], ["N", 0.5, 0.0, 0.5398], ["N", 0.6667, 0.3333, 0.5398], ["N", 0.8333, 0.6667, 0.5398], ["N", 0.8333, 0.1667, 0.5398], ["Ga", 0.0, 0.5, 0.4972], ["Ga", 0.1667, 0.8333, 0.4972], ["Ga", 0.0, 0.0, 0.4972], ["Ga", 0.1667, 0.3333, 0.4972], ["Ga", 0.3333, 0.6667, 0.4972], ["Ga", 0.3333, 0.1667, 0.4972], ["Ga", 0.5, 0.5, 0.4972], ["Ga", 0.6667, 0.8333, 0.4972], ["Ga", 0.5, 0.0, 0.4972], ["Ga", 0.6667, 0.3333, 0.4972], ["Ga", 0.8333, 0.6667, 0.4972], ["Ga", 0.8333, 0.1667, 0.4972], ["N", 0.1667, 0.6667, 0.4833], ["N", 0.3333, 1.0, 0.4833], ["N", 0.1667, 0.1667, 0.4833], ["N", 0.3333, 0.5, 0.4833], ["N", 0.5, 0.8333, 0.4833], ["N", 0.5, 0.3333, 0.4833], ["N", 0.6667, 0.6667, 0.4833], ["N", 0.8333, 1.0, 0.4833], ["N", 0.6667, 0.1667, 0.4833], ["N", 0.8333, 0.5, 0.4833], ["N", 0.0, 0.8333, 0.4833], ["N", 1.0, 0.3333, 0.4833], ["Ga", 0.1667, 0.6667, 0.4407], ["Ga", 0.3333, 1.0, 0.4407], ["Ga", 0.1667, 0.1667, 0.4407], ["Ga", 0.3333, 0.5, 0.4407], ["Ga", 0.5, 0.8333, 0.4407], ["Ga", 0.5, 0.3333, 0.4407], ["Ga", 0.6667, 0.6667, 0.4407], ["Ga", 0.8333, 1.0, 0.4407], ["Ga", 0.6667, 0.1667, 0.4407], ["Ga", 0.8333, 0.5, 0.4407], ["Ga", 0.0, 0.8333, 0.4407], ["Ga", 1.0, 0.3333, 0.4407], ["N", 0.0, 0.5, 0.4268], ["N", 0.1667, 0.8333, 0.4268], ["N", 0.0, 0.0, 0.4268], ["N", 0.1667, 0.3333, 0.4268], ["N", 0.3333, 0.6667, 0.4268], ["N", 0.3333, 0.1667, 0.4268], ["N", 0.5, 0.5, 0.4268], ["N", 0.6667, 0.8333, 0.4268], ["N", 0.5, 0.0, 0.4268], ["N", 0.6667, 0.3333, 0.4268], ["N", 0.8333, 0.6667, 0.4268], ["N", 0.8333, 0.1667, 0.4268], ["Ga", 0.0, 0.5, 0.3842], ["Ga", 0.1667, 0.8333, 0.3842], ["Ga", 0.0, 0.0, 0.3842], ["Ga", 0.1667, 0.3333, 0.3842], ["Ga", 0.3333, 0.6667, 0.3842], ["Ga", 0.3333, 0.1667, 0.3842], ["Ga", 0.5, 0.5, 0.3842], ["Ga", 0.6667, 0.8333, 0.3842], ["Ga", 0.5, 0.0, 0.3842], ["Ga", 0.6667, 0.3333, 0.3842], ["Ga", 0.8333, 0.6667, 0.3842], ["Ga", 0.8333, 0.1667, 0.3842], ["N", 0.1667, 0.6667, 0.3703], ["N", 0.3333, 1.0, 0.3703], ["N", 0.1667, 0.1667, 0.3703], ["N", 0.3333, 0.5, 0.3703], ["N", 0.5, 0.8333, 0.3703], ["N", 0.5, 0.3333, 0.3703], ["N", 0.6667, 0.6667, 0.3703], ["N", 0.8333, 1.0, 0.3703], ["N", 0.6667, 0.1667, 0.3703], ["N", 0.8333, 0.5, 0.3703], ["N", 0.0, 0.8333, 0.3703], ["N", 1.0, 0.3333, 0.3703], ["H", 0.3333, 1.0, 0.3481], ["H", 0.1667, 0.1667, 0.3481], ["H", 0.3333, 0.5, 0.3481], ["H", 0.5, 0.8333, 0.3481], ["H", 0.6667, 0.6667, 0.3481], ["H", 0.6667, 0.1667, 0.3481], ["H", 0.8333, 0.5, 0.3481], ["H", 0.0, 0.8333, 0.3481], ["H", 1.0, 0.3333, 0.3481], ["Ga", 0.998, 0.4932, 0.9991], ["Ga", 0.1652, 0.8312, 0.0016], ["Ga", 0.0056, 0.0017, 0.9974], ["Ga", 0.1688, 0.328, 0.9989], ["Ga", 0.3274, 0.6618, 0.9994], ["Ga", 0.3348, 0.1653, 0.0024], ["Ga", 0.4982, 0.4962, 0.0019], ["Ga", 0.664, 0.8312, 0.0002], ["Ga", 0.4923, 0.9954, 0.0017], ["Ga", 0.6671, 0.3307, 0.0009], ["Ga", 0.8342, 0.6659, 0.0013], ["Ga", 0.8299, 0.1625, 0.9996], ["N", 0.161, 0.6606, 0.014], ["N", 0.3305, 0.9969, 0.0158], ["N", 0.1667, 0.1642, 0.0151], ["N", 0.3317, 0.498, 0.0137], ["N", 0.4947, 0.8281, 0.0139], ["N", 0.5028, 0.3319, 0.0153], ["N", 0.6663, 0.6669, 0.0141], ["N", 0.835, 0.9982, 0.0124], ["N", 0.6635, 0.1621, 0.0141], ["N", 0.8354, 0.4982, 0.0141], ["N", 0.9986, 0.8335, 0.0135], ["N", 0.9993, 0.3274, 0.0128], ["Ga", 0.1658, 0.6655, 0.0563], ["Ga", 0.3331, 0.9998, 0.0574], ["Ga", 0.1661, 0.1662, 0.0565], ["Ga", 0.3326, 0.4996, 0.0562], ["Ga", 0.499, 0.8321, 0.0563], ["Ga", 0.5005, 0.333, 0.0571], ["Ga", 0.6668, 0.6671, 0.0566], ["Ga", 0.8346, 0.0001, 0.0556], ["Ga", 0.6665, 0.1663, 0.0565], ["Ga", 0.8342, 0.4999, 0.0565], ["Ga", 0.0001, 0.8344, 0.0562], ["Ga", 0.0003, 0.3326, 0.0558], ["N", 0.0, 0.5, 0.0704], ["N", 0.1667, 0.8333, 0.0704], ["N", 0.0, 0.0, 0.0704], ["N", 0.1667, 0.3333, 0.0704], ["N", 0.3333, 0.6667, 0.0704], ["N", 0.3333, 0.1667, 0.0704], ["N", 0.5, 0.5, 0.0704], ["N", 0.6667, 0.8333, 0.0704], ["N", 0.5, 0.0, 0.0704], ["N", 0.6667, 0.3333, 0.0704], ["N", 0.8333, 0.6667, 0.0704], ["N", 0.8333, 0.1667, 0.0704], ["Ga", 0.0, 0.5, 0.113], ["Ga", 0.1667, 0.8333, 0.113], ["Ga", 0.0, 0.0, 0.113], ["Ga", 0.1667, 0.3333, 0.113], ["Ga", 0.3333, 0.6667, 0.113], ["Ga", 0.3333, 0.1667, 0.113], ["Ga", 0.5, 0.5, 0.113], ["Ga", 0.6667, 0.8333, 0.113], ["Ga", 0.5, 0.0, 0.113], ["Ga", 0.6667, 0.3333, 0.113], ["Ga", 0.8333, 0.6667, 0.113], ["Ga", 0.8333, 0.1667, 0.113], ["N", 0.1667, 0.6667, 0.1269], ["N", 0.3333, 1.0, 0.1269], ["N", 0.1667, 0.1667, 0.1269], ["N", 0.3333, 0.5, 0.1269], ["N", 0.5, 0.8333, 0.1269], ["N", 0.5, 0.3333, 0.1269], ["N", 0.6667, 0.6667, 0.1269], ["N", 0.8333, 1.0, 0.1269], ["N", 0.6667, 0.1667, 0.1269], ["N", 0.8333, 0.5, 0.1269], ["N", 0.0, 0.8333, 0.1269], ["N", 1.0, 0.3333, 0.1269], ["Ga", 0.1667, 0.6667, 0.1694], ["Ga", 0.3333, 1.0, 0.1694], ["Ga", 0.1667, 0.1667, 0.1694], ["Ga", 0.3333, 0.5, 0.1694], ["Ga", 0.5, 0.8333, 0.1694], ["Ga", 0.5, 0.3333, 0.1694], ["Ga", 0.6667, 0.6667, 0.1694], ["Ga", 0.8333, 1.0, 0.1694], ["Ga", 0.6667, 0.1667, 0.1694], ["Ga", 0.8333, 0.5, 0.1694], ["Ga", 0.0, 0.8333, 0.1694], ["Ga", 1.0, 0.3333, 0.1694], ["N", 0.0, 0.5, 0.1834], ["N", 0.1667, 0.8333, 0.1834], ["N", 0.0, 0.0, 0.1834], ["N", 0.1667, 0.3333, 0.1834], ["N", 0.3333, 0.6667, 0.1834], ["N", 0.3333, 0.1667, 0.1834], ["N", 0.5, 0.5, 0.1834], ["N", 0.6667, 0.8333, 0.1834], ["N", 0.5, 0.0, 0.1834], ["N", 0.6667, 0.3333, 0.1834], ["N", 0.8333, 0.6667, 0.1834], ["N", 0.8333, 0.1667, 0.1834], ["Ga", 0.0, 0.5, 0.2259], ["Ga", 0.1667, 0.8333, 0.2259], ["Ga", 0.0, 0.0, 0.2259], ["Ga", 0.1667, 0.3333, 0.2259], ["Ga", 0.3333, 0.6667, 0.2259], ["Ga", 0.3333, 0.1667, 0.2259], ["Ga", 0.5, 0.5, 0.2259], ["Ga", 0.6667, 0.8333, 0.2259], ["Ga", 0.5, 0.0, 0.2259], ["Ga", 0.6667, 0.3333, 0.2259], ["Ga", 0.8333, 0.6667, 0.2259], ["Ga", 0.8333, 0.1667, 0.2259], ["N", 0.1667, 0.6667, 0.2398], ["N", 0.3333, 1.0, 0.2398], ["N", 0.1667, 0.1667, 0.2398], ["N", 0.3333, 0.5, 0.2398], ["N", 0.5, 0.8333, 0.2398], ["N", 0.5, 0.3333, 0.2398], ["N", 0.6667, 0.6667, 0.2398], ["N", 0.8333, 1.0, 0.2398], ["N", 0.6667, 0.1667, 0.2398], ["N", 0.8333, 0.5, 0.2398], ["N", 0.0, 0.8333, 0.2398], ["N", 1.0, 0.3333, 0.2398], ["H", 0.3333, 1.0, 0.262], ["H", 0.1667, 0.1667, 0.262], ["H", 0.3333, 0.5, 0.262], ["H", 0.5, 0.8333, 0.262], ["H", 0.6667, 0.6667, 0.262], ["H", 0.6667, 0.1667, 0.262], ["H", 0.8333, 0.5, 0.262], ["H", 0.0, 0.8333, 0.262], ["H", 1.0, 0.3333, 0.262], ["O", 0.1135, 0.1829, 0.899], ["Ta", 0.8484, 0.4787, 0.8713], ["Ta", 0.8708, 0.5536, 0.6776], ["O", 0.1839, 0.8377, 0.9624], ["Ta", 0.3324, 0.5022, 0.6701], ["O", 0.3796, 0.2997, 0.8547], ["O", 0.1901, 0.3088, 0.96], ["O", 0.4784, 0.1485, 0.6935], ["O", 0.6912, 0.5536, 0.6953], ["O", 0.5265, 0.671, 0.8037], ["O", 0.4747, 0.9839, 0.9609], ["O", 0.5603, 0.2481, 0.8105], ["O", 0.5763, 0.3596, 0.7324], ["O", 0.7866, 0.1565, 0.9591], ["O", 0.6756, 0.3759, 0.6577], ["O", 0.4887, 0.8474, 0.747], ["O", 0.8037, 0.6692, 0.648], ["O", 0.8046, 0.3907, 0.7677], ["Ta", 0.2094, 0.1715, 0.939], ["O", 0.4519, 0.3629, 0.7799], ["O", 0.0641, 0.5286, 0.7887], ["O", 0.3075, 0.6197, 0.6459], ["O", 0.2143, 0.3985, 0.7967], ["Ta", 0.6333, 0.9889, 0.9385], ["Ta", 0.6672, 0.6912, 0.6732], ["O", 0.5832, 0.1494, 0.757], ["O", 0.3641, 0.3262, 0.9139], ["Ta", 0.5389, 0.281, 0.849], ["Ta", 0.1555, 0.5649, 0.9295], ["O", 0.0253, 0.0237, 0.6483], ["O", 0.3425, 0.827, 0.697], ["Ta", 0.8258, 0.323, 0.9297], ["O", 0.9097, 0.2387, 0.9062], ["O", 0.4226, 0.5585, 0.8697], ["O", 0.6726, 0.7474, 0.8521], ["O", 0.4011, 0.5774, 0.7477], ["Ta", 0.0212, 0.1725, 0.7418], ["O", 0.9696, 0.4859, 0.9046], ["Ta", 0.6721, 0.5094, 0.9416], ["O", 0.1915, 0.8491, 0.6484], ["Ta", 0.7025, 0.7015, 0.7905], ["O", 0.8215, 0.6483, 0.9609], ["O", 0.2241, 0.4761, 0.9084], ["O", 0.2834, 0.6365, 0.9601], ["Ta", 0.1702, 0.1415, 0.6728], ["O", 0.7197, 0.9791, 0.9028], ["Ta", 0.9857, 0.5085, 0.7522], ["O", 0.2059, 0.7362, 0.9113], ["Ta", 0.8001, 0.0242, 0.6841], ["O", 0.9776, 0.5322, 0.6491], ["O", 0.8321, 0.1437, 0.6528], ["Ta", 0.4662, 0.6983, 0.8419], ["O", 0.8237, 0.0566, 0.7327], ["O", 0.9849, 0.0761, 0.846], ["O", 0.5211, 0.4843, 0.9628], ["O", 0.509, 0.8766, 0.8539], ["Nb", 0.3433, 0.6923, 0.7235], ["O", 0.6464, 0.0169, 0.7008], ["O", 0.9009, 0.9138, 0.895], ["O", 0.6529, 0.1639, 0.9152], ["O", 0.3161, 0.1434, 0.6474], ["Ta", 0.7799, 0.7361, 0.8809], ["O", 0.9072, 0.6766, 0.8725], ["Ta", 0.3346, 0.9642, 0.6738], ["O", 0.9376, 0.266, 0.8143], ["O", 0.8006, 0.8448, 0.6978], ["O", 0.2011, 0.3275, 0.6492], ["O", 0.6748, 0.474, 0.8562], ["Ta", 0.91, 0.7907, 0.7295], ["O", 0.373, 0.3408, 0.6875], ["O", 0.0133, 0.3382, 0.7441], ["O", 0.4666, 0.0958, 0.8648], ["Ta", 0.3249, 0.4083, 0.7664], ["O", 0.7114, 0.0175, 0.7863], ["O", 0.6493, 0.8574, 0.9607], ["O", 0.02, 0.9708, 0.739], ["O", 0.3431, 0.1623, 0.963], ["O", 0.0137, 0.1444, 0.6964], ["Nb", 0.6095, 0.0553, 0.8757], ["O", 0.8371, 0.8668, 0.8065], ["O", 0.479, 0.0009, 0.6481], ["O", 0.9694, 0.7334, 0.6949], ["Ta", 0.5395, 0.3334, 0.6924], ["O", 0.5148, 0.546, 0.6471], ["Ta", 0.6423, 0.0233, 0.7486], ["O", 0.6976, 0.3555, 0.9607], ["O", 0.6654, 0.6265, 0.9109], ["O", 0.6963, 0.861, 0.6512], ["O", 0.2807, 0.6246, 0.8307], ["O", 0.7686, 0.0761, 0.8531], ["Ta", 0.8745, 0.0736, 0.8131], ["O", 0.0465, 0.0283, 0.9583], ["O", 0.7075, 0.5362, 0.7916], ["O", 0.2233, 0.2666, 0.7392], ["Ta", 0.1009, 0.446, 0.8237], ["O", 0.898, 0.4684, 0.7095], ["O", 0.9999, 0.1195, 0.7813], ["Ta", 0.2886, 0.3701, 0.8819], ["O", 0.4737, 0.9217, 0.9099], ["O", 0.7356, 0.7395, 0.751], ["Nb", 0.9238, 0.0932, 0.8839], ["O", 0.4981, 0.6595, 0.6925], ["O", 0.2051, 0.0227, 0.6943], ["Ta", 0.3049, 0.9129, 0.9313], ["O", 0.143, 0.3601, 0.8554], ["O", 0.9531, 0.6712, 0.7514], ["O", 0.2497, 0.0257, 0.9149], ["O", 0.1825, 0.653, 0.7404], ["O", 0.716, 0.2754, 0.8633], ["O", 0.7336, 0.4242, 0.9105], ["Ta", 0.6171, 0.3378, 0.7725], ["O", 0.9811, 0.5002, 0.8444], ["O", 0.99, 0.4546, 0.9577], ["O", 0.2332, 0.5149, 0.7009]]}, "structure_after_r2scan": {"lattice_angstrom": [[9.567, 5.524, 0.0], [-9.567, 5.524, 0.0], [0.0, 0.0, 45.984]], "sites_fractional": [["Ga", 0.0014, 0.5088, 0.6108], ["Ga", 0.1705, 0.8382, 0.6094], ["Ga", 0.0034, 0.0037, 0.6089], ["Ga", 0.1702, 0.3353, 0.6088], ["Ga", 0.3329, 0.6684, 0.6075], ["Ga", 0.3343, 0.1677, 0.6081], ["Ga", 0.5043, 0.5082, 0.6076], ["Ga", 0.6718, 0.8435, 0.6101], ["Ga", 0.5005, 0.0055, 0.6093], ["Ga", 0.6692, 0.3417, 0.6152], ["Ga", 0.8333, 0.6721, 0.6088], ["Ga", 0.8359, 0.1699, 0.6132], ["N", 0.1669, 0.6702, 0.5954], ["N", 0.3354, 0.0034, 0.5942], ["N", 0.1685, 0.1698, 0.5947], ["N", 0.3348, 0.5011, 0.5944], ["N", 0.5028, 0.8379, 0.5966], ["N", 0.5049, 0.3385, 0.5976], ["N", 0.6693, 0.6766, 0.595], ["N", 0.8374, 0.0073, 0.5963], ["N", 0.672, 0.1762, 0.5987], ["N", 0.8305, 0.5021, 0.5968], ["N", 0.0021, 0.8363, 0.596], ["N", 0.0016, 0.3385, 0.5985], ["Ga", 0.166, 0.667, 0.5534], ["Ga", 0.3334, 1.0, 0.5529], ["Ga", 0.167, 0.167, 0.553], ["Ga", 0.3332, 0.4996, 0.5528], ["Ga", 0.5009, 0.8342, 0.5538], ["Ga", 0.5018, 0.3338, 0.5543], ["Ga", 0.6674, 0.6686, 0.5532], ["Ga", 0.8338, 0.0013, 0.5539], ["Ga", 0.6682, 0.1693, 0.5551], ["Ga", 0.832, 0.4992, 0.5543], ["Ga", 0.0005, 0.8337, 0.5536], ["Ga", 0.9997, 0.3338, 0.5547], ["N", 0.0, 0.5, 0.5398], ["N", 0.1667, 0.8333, 0.5398], ["N", 0.0, 0.0, 0.5398], ["N", 0.1667, 0.3333, 0.5398], ["N", 0.3333, 0.6667, 0.5398], ["N", 0.3333, 0.1667, 0.5398], ["N", 0.5, 0.5, 0.5398], ["N", 0.6667, 0.8333, 0.5398], ["N", 0.5, 0.0, 0.5398], ["N", 0.6667, 0.3333, 0.5398], ["N", 0.8333, 0.6667, 0.5398], ["N", 0.8333, 0.1667, 0.5398], ["Ga", 0.0, 0.5, 0.4972], ["Ga", 0.1667, 0.8333, 0.4972], ["Ga", 0.0, 0.0, 0.4972], ["Ga", 0.1667, 0.3333, 0.4972], ["Ga", 0.3333, 0.6667, 0.4972], ["Ga", 0.3333, 0.1667, 0.4972], ["Ga", 0.5, 0.5, 0.4972], ["Ga", 0.6667, 0.8333, 0.4972], ["Ga", 0.5, 0.0, 0.4972], ["Ga", 0.6667, 0.3333, 0.4972], ["Ga", 0.8333, 0.6667, 0.4972], ["Ga", 0.8333, 0.1667, 0.4972], ["N", 0.1667, 0.6667, 0.4833], ["N", 0.3333, 1.0, 0.4833], ["N", 0.1667, 0.1667, 0.4833], ["N", 0.3333, 0.5, 0.4833], ["N", 0.5, 0.8333, 0.4833], ["N", 0.5, 0.3333, 0.4833], ["N", 0.6667, 0.6667, 0.4833], ["N", 0.8333, 1.0, 0.4833], ["N", 0.6667, 0.1667, 0.4833], ["N", 0.8333, 0.5, 0.4833], ["N", 0.0, 0.8333, 0.4833], ["N", 1.0, 0.3333, 0.4833], ["Ga", 0.1667, 0.6667, 0.4407], ["Ga", 0.3333, 1.0, 0.4407], ["Ga", 0.1667, 0.1667, 0.4407], ["Ga", 0.3333, 0.5, 0.4407], ["Ga", 0.5, 0.8333, 0.4407], ["Ga", 0.5, 0.3333, 0.4407], ["Ga", 0.6667, 0.6667, 0.4407], ["Ga", 0.8333, 1.0, 0.4407], ["Ga", 0.6667, 0.1667, 0.4407], ["Ga", 0.8333, 0.5, 0.4407], ["Ga", 0.0, 0.8333, 0.4407], ["Ga", 1.0, 0.3333, 0.4407], ["N", 0.0, 0.5, 0.4268], ["N", 0.1667, 0.8333, 0.4268], ["N", 0.0, 0.0, 0.4268], ["N", 0.1667, 0.3333, 0.4268], ["N", 0.3333, 0.6667, 0.4268], ["N", 0.3333, 0.1667, 0.4268], ["N", 0.5, 0.5, 0.4268], ["N", 0.6667, 0.8333, 0.4268], ["N", 0.5, 0.0, 0.4268], ["N", 0.6667, 0.3333, 0.4268], ["N", 0.8333, 0.6667, 0.4268], ["N", 0.8333, 0.1667, 0.4268], ["Ga", 0.0, 0.5, 0.3842], ["Ga", 0.1667, 0.8333, 0.3842], ["Ga", 0.0, 0.0, 0.3842], ["Ga", 0.1667, 0.3333, 0.3842], ["Ga", 0.3333, 0.6667, 0.3842], ["Ga", 0.3333, 0.1667, 0.3842], ["Ga", 0.5, 0.5, 0.3842], ["Ga", 0.6667, 0.8333, 0.3842], ["Ga", 0.5, 0.0, 0.3842], ["Ga", 0.6667, 0.3333, 0.3842], ["Ga", 0.8333, 0.6667, 0.3842], ["Ga", 0.8333, 0.1667, 0.3842], ["N", 0.1667, 0.6667, 0.3703], ["N", 0.3333, 1.0, 0.3703], ["N", 0.1667, 0.1667, 0.3703], ["N", 0.3333, 0.5, 0.3703], ["N", 0.5, 0.8333, 0.3703], ["N", 0.5, 0.3333, 0.3703], ["N", 0.6667, 0.6667, 0.3703], ["N", 0.8333, 1.0, 0.3703], ["N", 0.6667, 0.1667, 0.3703], ["N", 0.8333, 0.5, 0.3703], ["N", 0.0, 0.8333, 0.3703], ["N", 1.0, 0.3333, 0.3703], ["H", 0.3333, 1.0, 0.3481], ["H", 0.1667, 0.1667, 0.3481], ["H", 0.3333, 0.5, 0.3481], ["H", 0.5, 0.8333, 0.3481], ["H", 0.6667, 0.6667, 0.3481], ["H", 0.6667, 0.1667, 0.3481], ["H", 0.8333, 0.5, 0.3481], ["H", 0.0, 0.8333, 0.3481], ["H", 1.0, 0.3333, 0.3481], ["Ga", 0.9971, 0.4912, 0.999], ["Ga", 0.1644, 0.8292, 0.0017], ["Ga", 0.0042, 0.9996, 0.9973], ["Ga", 0.1673, 0.3258, 0.9986], ["Ga", 0.3272, 0.66, 0.9997], ["Ga", 0.3336, 0.1639, 0.0025], ["Ga", 0.4983, 0.4946, 0.0015], ["Ga", 0.663, 0.8296, 0.0004], ["Ga", 0.4915, 0.9937, 0.0015], ["Ga", 0.6659, 0.3288, 0.0008], ["Ga", 0.833, 0.6638, 0.0011], ["Ga", 0.8285, 0.1603, 0.9998], ["N", 0.1604, 0.6586, 0.014], ["N", 0.33, 0.9955, 0.0157], ["N", 0.1654, 0.1625, 0.015], ["N", 0.3313, 0.4955, 0.0135], ["N", 0.4939, 0.8268, 0.014], ["N", 0.502, 0.3304, 0.0153], ["N", 0.6658, 0.6653, 0.014], ["N", 0.8342, 0.9966, 0.0126], ["N", 0.6624, 0.1603, 0.0141], ["N", 0.8349, 0.4966, 0.0141], ["N", 0.9978, 0.8317, 0.0135], ["N", 0.9983, 0.3257, 0.0128], ["Ga", 0.1656, 0.6652, 0.0563], ["Ga", 0.3331, 0.9997, 0.0573], ["Ga", 0.1659, 0.1661, 0.0565], ["Ga", 0.3326, 0.4991, 0.0561], ["Ga", 0.4988, 0.8321, 0.0564], ["Ga", 0.5005, 0.333, 0.057], ["Ga", 0.6667, 0.6668, 0.0565], ["Ga", 0.8345, 0.9999, 0.0556], ["Ga", 0.6661, 0.166, 0.0565], ["Ga", 0.8342, 0.4998, 0.0564], ["Ga", 0.9998, 0.8341, 0.0561], ["Ga", 0.0002, 0.3324, 0.0558], ["N", 0.0, 0.5, 0.0704], ["N", 0.1667, 0.8333, 0.0704], ["N", 0.0, 0.0, 0.0704], ["N", 0.1667, 0.3333, 0.0704], ["N", 0.3333, 0.6667, 0.0704], ["N", 0.3333, 0.1667, 0.0704], ["N", 0.5, 0.5, 0.0704], ["N", 0.6667, 0.8333, 0.0704], ["N", 0.5, 0.0, 0.0704], ["N", 0.6667, 0.3333, 0.0704], ["N", 0.8333, 0.6667, 0.0704], ["N", 0.8333, 0.1667, 0.0704], ["Ga", 0.0, 0.5, 0.113], ["Ga", 0.1667, 0.8333, 0.113], ["Ga", 0.0, 0.0, 0.113], ["Ga", 0.1667, 0.3333, 0.113], ["Ga", 0.3333, 0.6667, 0.113], ["Ga", 0.3333, 0.1667, 0.113], ["Ga", 0.5, 0.5, 0.113], ["Ga", 0.6667, 0.8333, 0.113], ["Ga", 0.5, 0.0, 0.113], ["Ga", 0.6667, 0.3333, 0.113], ["Ga", 0.8333, 0.6667, 0.113], ["Ga", 0.8333, 0.1667, 0.113], ["N", 0.1667, 0.6667, 0.1269], ["N", 0.3333, 1.0, 0.1269], ["N", 0.1667, 0.1667, 0.1269], ["N", 0.3333, 0.5, 0.1269], ["N", 0.5, 0.8333, 0.1269], ["N", 0.5, 0.3333, 0.1269], ["N", 0.6667, 0.6667, 0.1269], ["N", 0.8333, 1.0, 0.1269], ["N", 0.6667, 0.1667, 0.1269], ["N", 0.8333, 0.5, 0.1269], ["N", 0.0, 0.8333, 0.1269], ["N", 1.0, 0.3333, 0.1269], ["Ga", 0.1667, 0.6667, 0.1694], ["Ga", 0.3333, 1.0, 0.1694], ["Ga", 0.1667, 0.1667, 0.1694], ["Ga", 0.3333, 0.5, 0.1694], ["Ga", 0.5, 0.8333, 0.1694], ["Ga", 0.5, 0.3333, 0.1694], ["Ga", 0.6667, 0.6667, 0.1694], ["Ga", 0.8333, 1.0, 0.1694], ["Ga", 0.6667, 0.1667, 0.1694], ["Ga", 0.8333, 0.5, 0.1694], ["Ga", 0.0, 0.8333, 0.1694], ["Ga", 1.0, 0.3333, 0.1694], ["N", 0.0, 0.5, 0.1834], ["N", 0.1667, 0.8333, 0.1834], ["N", 0.0, 0.0, 0.1834], ["N", 0.1667, 0.3333, 0.1834], ["N", 0.3333, 0.6667, 0.1834], ["N", 0.3333, 0.1667, 0.1834], ["N", 0.5, 0.5, 0.1834], ["N", 0.6667, 0.8333, 0.1834], ["N", 0.5, 0.0, 0.1834], ["N", 0.6667, 0.3333, 0.1834], ["N", 0.8333, 0.6667, 0.1834], ["N", 0.8333, 0.1667, 0.1834], ["Ga", 0.0, 0.5, 0.2259], ["Ga", 0.1667, 0.8333, 0.2259], ["Ga", 0.0, 0.0, 0.2259], ["Ga", 0.1667, 0.3333, 0.2259], ["Ga", 0.3333, 0.6667, 0.2259], ["Ga", 0.3333, 0.1667, 0.2259], ["Ga", 0.5, 0.5, 0.2259], ["Ga", 0.6667, 0.8333, 0.2259], ["Ga", 0.5, 0.0, 0.2259], ["Ga", 0.6667, 0.3333, 0.2259], ["Ga", 0.8333, 0.6667, 0.2259], ["Ga", 0.8333, 0.1667, 0.2259], ["N", 0.1667, 0.6667, 0.2398], ["N", 0.3333, 1.0, 0.2398], ["N", 0.1667, 0.1667, 0.2398], ["N", 0.3333, 0.5, 0.2398], ["N", 0.5, 0.8333, 0.2398], ["N", 0.5, 0.3333, 0.2398], ["N", 0.6667, 0.6667, 0.2398], ["N", 0.8333, 1.0, 0.2398], ["N", 0.6667, 0.1667, 0.2398], ["N", 0.8333, 0.5, 0.2398], ["N", 0.0, 0.8333, 0.2398], ["N", 1.0, 0.3333, 0.2398], ["H", 0.3333, 1.0, 0.262], ["H", 0.1667, 0.1667, 0.262], ["H", 0.3333, 0.5, 0.262], ["H", 0.5, 0.8333, 0.262], ["H", 0.6667, 0.6667, 0.262], ["H", 0.6667, 0.1667, 0.262], ["H", 0.8333, 0.5, 0.262], ["H", 0.0, 0.8333, 0.262], ["H", 1.0, 0.3333, 0.262], ["O", 0.1088, 0.1684, 0.8982], ["Ta", 0.8594, 0.4725, 0.872], ["Ta", 0.873, 0.5592, 0.6778], ["O", 0.1841, 0.8345, 0.9627], ["Ta", 0.3321, 0.504, 0.6699], ["O", 0.3868, 0.2979, 0.8552], ["O", 0.181, 0.3034, 0.9595], ["O", 0.4804, 0.1525, 0.6943], ["O", 0.6925, 0.5585, 0.6956], ["O", 0.5117, 0.6603, 0.7999], ["O", 0.4724, 0.9782, 0.9607], ["O", 0.5658, 0.251, 0.8107], ["O", 0.5829, 0.3661, 0.7323], ["O", 0.7836, 0.1489, 0.9594], ["O", 0.6769, 0.3804, 0.6579], ["O", 0.4897, 0.8514, 0.7466], ["O", 0.8043, 0.673, 0.6482], ["O", 0.8091, 0.397, 0.7673], ["Ta", 0.2054, 0.1669, 0.9388], ["O", 0.4608, 0.3713, 0.7797], ["O", 0.0681, 0.5325, 0.7884], ["O", 0.3076, 0.6222, 0.6458], ["O", 0.2182, 0.3996, 0.7963], ["Ta", 0.6302, 0.9805, 0.9382], ["Ta", 0.6678, 0.6949, 0.6733], ["O", 0.5836, 0.1534, 0.7572], ["O", 0.358, 0.3184, 0.9138], ["Ta", 0.5442, 0.2774, 0.8492], ["Ta", 0.1584, 0.5566, 0.9298], ["O", 0.0267, 0.0251, 0.6485], ["O", 0.3451, 0.8319, 0.6962], ["Ta", 0.8283, 0.3107, 0.9294], ["O", 0.9065, 0.2234, 0.9063], ["O", 0.4251, 0.5543, 0.8687], ["O", 0.6662, 0.7051, 0.8426], ["O", 0.404, 0.5809, 0.7457], ["Ta", 0.0274, 0.1827, 0.7413], ["O", 0.9774, 0.4718, 0.904], ["Ta", 0.6737, 0.5034, 0.9413], ["O", 0.1935, 0.8545, 0.6484], ["Ta", 0.6993, 0.6992, 0.7938], ["O", 0.8206, 0.6437, 0.9608], ["O", 0.2312, 0.4721, 0.9083], ["O", 0.2856, 0.633, 0.9605], ["Ta", 0.1721, 0.1443, 0.6727], ["O", 0.7171, 0.97, 0.9027], ["Ta", 0.9915, 0.5173, 0.752], ["O", 0.2023, 0.7262, 0.9117], ["Ta", 0.802, 0.0288, 0.6848], ["O", 0.9806, 0.5394, 0.6493], ["O", 0.8339, 0.1477, 0.6533], ["Ta", 0.4611, 0.688, 0.8397], ["O", 0.8278, 0.0707, 0.7318], ["O", 0.9912, 0.0827, 0.8449], ["O", 0.5241, 0.4816, 0.9626], ["O", 0.5172, 0.8661, 0.8543], ["Nb", 0.3482, 0.6975, 0.7225], ["O", 0.6438, 0.0159, 0.7007], ["O", 0.8736, 0.8829, 0.8864], ["O", 0.6513, 0.1561, 0.915], ["O", 0.3207, 0.149, 0.6476], ["Ta", 0.7623, 0.6953, 0.8754], ["O", 0.916, 0.6685, 0.8735], ["Ta", 0.3371, 0.9701, 0.6736], ["O", 0.9352, 0.2666, 0.814], ["O", 0.7973, 0.8484, 0.6987], ["O", 0.202, 0.3288, 0.649], ["O", 0.6814, 0.4734, 0.8588], ["Ta", 0.9073, 0.7934, 0.7306], ["O", 0.3735, 0.3438, 0.6882], ["O", 0.0208, 0.3478, 0.7439], ["O", 0.4705, 0.0897, 0.8638], ["Ta", 0.3339, 0.4173, 0.7663], ["O", 0.7131, 0.0208, 0.7852], ["O", 0.6459, 0.8513, 0.9611], ["O", 0.0177, 0.9738, 0.739], ["O", 0.3397, 0.1637, 0.9632], ["O", 0.019, 0.1498, 0.6964], ["Nb", 0.6116, 0.048, 0.8753], ["O", 0.84, 0.8757, 0.8062], ["O", 0.483, 0.009, 0.6481], ["O", 0.9672, 0.7378, 0.6953], ["Ta", 0.5413, 0.3371, 0.6924], ["O", 0.5159, 0.5478, 0.6473], ["Ta", 0.6424, 0.0279, 0.7478], ["O", 0.6944, 0.3492, 0.9608], ["O", 0.6622, 0.6121, 0.909], ["O", 0.6992, 0.8643, 0.6513], ["O", 0.2783, 0.6234, 0.8308], ["O", 0.7689, 0.069, 0.8525], ["Ta", 0.8751, 0.0712, 0.8116], ["O", 0.0416, 0.0224, 0.9581], ["O", 0.712, 0.5384, 0.794], ["O", 0.2289, 0.2715, 0.7402], ["Ta", 0.0988, 0.4395, 0.8222], ["O", 0.9002, 0.4738, 0.7096], ["O", 0.0031, 0.1262, 0.7805], ["Ta", 0.2885, 0.3665, 0.881], ["O", 0.4715, 0.9144, 0.9096], ["O", 0.7379, 0.7368, 0.7536], ["Nb", 0.9212, 0.0751, 0.8825], ["O", 0.4973, 0.6643, 0.692], ["O", 0.2071, 0.0266, 0.6945], ["Ta", 0.3024, 0.9046, 0.931], ["O", 0.1467, 0.3595, 0.8548], ["O", 0.9604, 0.6787, 0.7517], ["O", 0.2482, 0.0196, 0.9156], ["O", 0.1885, 0.6583, 0.74], ["O", 0.7205, 0.2719, 0.8632], ["O", 0.7458, 0.4201, 0.9114], ["Ta", 0.6219, 0.3416, 0.7723], ["O", 0.9876, 0.5004, 0.8439], ["O", 0.9902, 0.4502, 0.9578], ["O", 0.2329, 0.5167, 0.7004]]}, "definitions": "The barrier for holes is the channel's valence edge less the insulator's, and that for electrons is the insulator's conduction edge less the channel's. By our own rule, the glass's valence edge passes over one filled level for every 20 anions, which in oxides usually puts it 0.2 to 0.7 eV under the highest, and with nitrogen can put it further. Its conduction edge passes over up to as many empty levels that are spread over fewer than ten atoms.", "run_times": ["r²SCAN and HSE06 on the channel's crystal (4 atoms): 11 s on 16 vCPUs (Intel Xeon).", "melt, quench and vibrations of the glass with PET-MAD, 6 runs (98 atoms): 965 to 2,458 s each on 4 vCPUs (AMD EPYC, Intel Xeon).", "r²SCAN relaxation of the glass in the DFT code, 6 runs (98 atoms): 195 to 579 s each on 16 vCPUs (AMD EPYC, Intel Xeon).", "levels of the glass in the DFT code, once with HSE06 and twice with dielectric-dependent PBE0, 6 runs (98 atoms): 255 to 442 s each on 16 vCPUs (AMD EPYC, Intel Xeon).", "melt and quench of the insulator on the channel with PET-MAD, 10 runs (282 atoms): 638 to 1,809 s each on 16 vCPUs (AMD EPYC, Intel Xeon).", "r²SCAN relaxation of the stack in the DFT code, 10 runs (372 atoms): 343 to 1,352 s each on 16 vCPUs (AMD EPYC, Intel Xeon)."]}